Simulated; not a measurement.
{"formula": "Na2PbRh2O6", "space_group": "C2/m", "property": "Bader charges", "method": {"name": "r²SCAN, with Bader's analysis of the density", "program": "our DFT code", "known_error": "In our tests on over 100 crystals, our DFT code's and VASP's mean charges of an element differed by 0.01 e in the median, and by about 0.3 e at most, in perchlorates, where our DFT code's match a calculation with all the electrons."}, "notes": ["A Bader charge is not an oxidation state: in a salt it's usually smaller, and in an alloy it also counts how the atoms share the space.", "Our own script averages the atoms' charges, and gives any maximum of the density on a bond between two like atoms of a non-metal or metalloid to those atoms.", "The values leave out spin–orbit coupling.", "The remaining notes are on the crystal's structure and ground state.", "In our tests on compounds of Rh, Ir, Pd, Pt or Au with oxygen or a halogen, the gap in r²SCAN was typically 30 to 50% narrower than HSE06's, which may itself be too wide."], "structure": {"cell": {"a": 5.433, "b": 9.624, "c": 5.722, "beta": 110.06}, "sites": [["Na", "4g", 0, 0.1704, 0], ["Pb", "2c", 0, 0, 0.5], ["Rh", "4h", 0, 0.3339, 0.5], ["O", "4i", 0.2811, 0, 0.3005], ["O", "8j", 0.2425, 0.181, 0.6952]], "relaxed_in": "r²SCAN", "starting_structure": "a calculated one from the Alexandria database"}, "values": {"mean_charges_e": {"Na": 0.88, "Pb": 1.9, "Rh": 1.34, "O": -1.06}, "mean_basin_volumes_Å3": {"Na": 8.3, "Pb": 15.2, "Rh": 12.4, "O": 13.9}}, "ground_state": {"method": "r²SCAN", "program": "our DFT code", "energy_above_hull_meV_per_atom": 31, "magnetic_order": "none"}, "run_times": {"this_property": ["Our DFT code, r²SCAN single point with Bader charges (11 atoms, 294 k-points): 27 s on 4 vCPUs (Intel Xeon)."]}}